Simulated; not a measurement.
{"what": "The passage of one Sb atom through monolayer 1T-HfSe₂ with no defect.", "series": ["Metals through monolayer 1T-HfSe₂ with no defect (the metal changes)", "Sb through openings in monolayer 1T-HfSe₂ (the opening changes)", "Sb through sheets with no defect (the sheet changes)"], "method": "Plane-wave PAW DFT in our DFT code, with a smooth cutoff about 450 eV, Gaussian smearing of 0.01 eV, a dipole correction and a search for lower electronic states at each minimum and top. Structures, and every value that names no other method, are from r²SCAN+rVV10 on Γ alone, at its own lattice constant. The values of HSE06+rVV10, rev-vdW-DF2, RPBE are single points at those structures, and not their own minima or saddles. HSE06's rVV10 has our DFT code's own fitted damping. RPBE has no dispersion. Each value under energies includes the change that r²SCAN+rVV10 gave on a Γ-centred 3×3 k-mesh. The periodic cell is neutral, with one guest, and the sheet free-standing, with no substrate, metal film or field. Energies are static, with no zero-point or thermal terms, and with collinear spin and no spin–orbit coupling.", "search": "The learned potential PET-MAD-S 1.6 proposed the structures: it dropped the atom on up to ten spots of each face (or of one, where they're alike) and put it at 16 random places in the sheet, all within 2.5 Å of the cell's middle, and relaxed 8 ways through, of which 2 had their minima relaxed in DFT. The minima and tops given here were then relaxed in r²SCAN+rVV10, with every atom free and the cell fixed, the tops by a climbing elastic band. The atom was also dropped on any of the usual sites that those lacked in r²SCAN+rVV10 itself. The path is the lowest over all those hops, which may be joined through copies by symmetry. Hops that looked far lower than the highest weren't climbed. No path was tried on which the atom stays behind in place of one of the sheet's, so a lower route may exist.", "lab_check": "The barriers are unchecked, as we found no measured one for a metal's passage through a known opening. Against related measurements, mostly on supported sheets or bulk crystals, r²SCAN+rVV10 missed two of our marks. Taking a top under the free atom's energy plus 0.3 eV as passable, it gave 4 of 5 reported outcomes (3 of them inferred with DFT's help), but not the only one that was blocked, Au at bilayer silica. For K on graphene it gave a binding 46% (0.46 eV) stronger, and a height just over 7% lower, than those on graphite, against marks of 25% and 7%. It met our marks on 6 bond lengths in graphene's holes (1.2% off on average; 4 are EXAFS fits of N-doped carbon powders) and on adatoms' sites and magnetism (5 of 6 right, but not Co's site).", "known_errors": "The search can miss a lower path or minimum. A second one, with other random starts and twice the effort, moved 5 of 58 random cases' barriers by over 0.1 eV: one down by 0.4 eV (53%), and four up by 8 to 14%. Another learned potential led DFT to a barrier over 0.1 eV lower in 2 of 27 (by 4 to 5%), and to such a deeper minimum in 1 of 28 (by 7% of its binding). Cells about twice as large moved 10 barriers by 0.05 eV on average (1.5% of their mean, but 45% of the smallest), and their binding energies by up to 7%, though the cases that depend most on the k-mesh weren't among them. In 4 cases VASP, on the same structures, differed by up to 0.02 eV in the barrier (at most 8%) and up to 0.13 eV in the binding energy (29% of that one).", "definitions": "A minimum counts if the guest has pulled none of the sheet's atoms from its place, or else only where no other was found. A landing is the lowest such one that an atom dropped from that side relaxed into, which can lie within the sheet, or at which the proposed paths stopped at over 2.1 Å from the middle on that side, if the way from there has the same top. A barrier is the path's top over that landing, so it leaves out the energy to get away again afterwards. The binding energy is the free atom's and the empty sheet's, less that of the deepest minimum that counts, which needn't lie on the path. A height is over the sheet's middle plane, as that lies about the atom. The solid metal is rhombohedral Sb.", "doubts": ["Some of these results are doubtful; see the notes after them."], "empty_sheet": {"cell": "Hf16Se32", "unstrained_lattice_constant_A": 3.755, "faces_are_alike": true, "widest_straight_channel_radius_to_the_nuclei_A": 1.24, "cell_moment_muB": {"r²SCAN+rVV10": 0.0, "HSE06+rVV10": 0.0, "rev-vdW-DF2": 0.0, "RPBE": 0.0}, "highest_filled_and_lowest_empty_level_from_the_upper_vacuum_eV": {"r²SCAN+rVV10": [-5.88, -4.96], "HSE06+rVV10": [-6.13, -4.84]}}, "free_atom_moment_muB": {"r²SCAN+rVV10": 3.0, "HSE06+rVV10": 3.0, "rev-vdW-DF2": 3.0, "RPBE": 3.0}, "energies": {"barrier_from_above_eV": {"r²SCAN+rVV10": 2.77, "HSE06+rVV10": 2.72, "rev-vdW-DF2": 2.36, "RPBE": 2.31}, "binding_energy_eV": {"r²SCAN+rVV10": 0.36, "HSE06+rVV10": 0.53, "rev-vdW-DF2": 0.79, "RPBE": 0.03}, "top_over_the_free_atom_eV": {"r²SCAN+rVV10": 2.41, "HSE06+rVV10": 2.2, "rev-vdW-DF2": 1.57, "RPBE": 2.27}, "deepest_minimum_over_the_solid_metal_eV": {"r²SCAN+rVV10": 2.43}, "top_over_the_solid_metal_eV": {"r²SCAN+rVV10": 5.2}}, "agreement": {"barrier_from_above": "The 4 functionals span 0.46 eV (17% of r²SCAN+rVV10's value), and agree on the sign.", "binding_energy": "The 4 functionals span 0.76 eV (211% of r²SCAN+rVV10's value), and agree on the sign.", "top_over_the_free_atom": "The 4 functionals span 0.84 eV (35% of r²SCAN+rVV10's value), and agree on the sign."}, "rates": {"about": "log₁₀ of the passages a second of an atom at the upper landing, by Arrhenius's law with an assumed, and not calculated, attempt frequency of 10¹³ per second. It leaves out getting away on the far side, and the atom's leaving by easier ways.", "at_100_C": {"r²SCAN+rVV10": -24.4, "HSE06+rVV10": -23.7, "rev-vdW-DF2": -18.9, "RPBE": -18.2, "spread_in_decades": 6.2}, "at_400_C": {"r²SCAN+rVV10": -7.7, "HSE06+rVV10": -7.4, "rev-vdW-DF2": -4.7, "RPBE": -4.3, "spread_in_decades": 3.4}}, "landing_from_above": {"height_A": 2.99, "nearest_neighbours_A": {"Se": [2.68, 2.69], "Hf": [2.9]}, "guest_hirshfeld_moment_muB": 0.57, "guest_bader_charge_e": 0.33, "largest_move_of_a_sheet_atom_A": 0.39, "cell_moment_muB": {"r²SCAN+rVV10": 1.0, "HSE06+rVV10": 1.0, "rev-vdW-DF2": 1.0, "RPBE": 1.0}, "highest_filled_and_lowest_empty_level_from_the_upper_vacuum_eV": {"r²SCAN+rVV10": [-5.2, -4.75], "HSE06+rVV10": [-5.35, -4.64]}}, "top_of_the_path": {"height_A": 0.59, "nearest_neighbours_A": {"Se": [2.56], "Hf": [2.71, 2.75, 3.1]}, "guest_hirshfeld_moment_muB": 0.16, "guest_bader_charge_e": 0.05, "sheet_bonds_opened": ["Hf–Se from 2.67 to 4.95 Å", "Hf–Se from 2.67 to 4.60 Å", "Hf–Se from 2.67 to 4.02 Å"], "largest_move_of_a_sheet_atom_A": 1.39, "cell_moment_muB": {"r²SCAN+rVV10": 1.0, "HSE06+rVV10": 1.0, "rev-vdW-DF2": 1.0, "RPBE": 1.0}, "highest_filled_and_lowest_empty_level_from_the_upper_vacuum_eV": {"r²SCAN+rVV10": [-5.22, -4.98], "HSE06+rVV10": [-5.33, -4.88]}, "energy_of_bending_the_sheet_alone_eV": 4.13}, "path": {"about": "From above to below, in r²SCAN+rVV10, without the finer mesh. Energies count from the landing from above, and the images' include the smearing's entropy.", "steps": [{"minimum_eV": 0.0, "height_A": 2.99, "nearest_neighbours_A": {"Se": [2.68, 2.69], "Hf": [2.9]}}, {"hop": "not climbed, as it looked far lower than the highest"}, {"minimum_eV": 0.16, "height_A": 2.82, "nearest_neighbours_A": {"Se": [2.7, 2.71, 2.71], "Hf": [2.81]}}, {"hop": "climbed", "top_eV": 2.36, "images_height_A": [2.82, 2.44, 2.74, 2.19, 0.59, -1.5, -2.23, -2.68, -2.82], "images_eV": [0.16, 0.38, 0.26, 0.89, 2.36, 1.71, 0.6, 0.3, 0.16], "images_cell_moment_muB": [1.0, 1.0, 1.0, 1.0, 1.0, 1.0, 1.0, 1.0, 1.0], "its_dips_relaxed": [{"minimum_eV": 0.0, "height_A": 2.99, "nearest_neighbours_A": {"Se": [2.68, 2.7], "Hf": [2.9]}}]}, {"minimum_eV": 0.16, "height_A": -2.82, "nearest_neighbours_A": {"Se": [2.7, 2.71, 2.71], "Hf": [2.81]}}, {"hop": "not climbed, as it looked far lower than the highest"}, {"minimum_eV": 0.0, "height_A": -2.99, "nearest_neighbours_A": {"Se": [2.68, 2.69], "Hf": [2.9]}}]}, "structures": {"about": "Cartesian positions in Å, from r²SCAN+rVV10, of the guest and of 24 of the sheet's atoms about its way.", "cell": [[15.019, 0.0, 0.0], [-7.51, 13.007, 0.0], [0.0, 0.0, 17.0]], "empty": ["Hf -0.94 1.63 0.00", "Se 0.94 0.54 1.56", "Se -0.94 -0.54 -1.55", "Se -0.94 3.79 1.56", "Se -2.82 2.71 -1.56", "Hf 0.94 -1.63 0.00", "Se 2.82 -2.71 1.55", "Se 0.94 -3.79 -1.56", "Hf 2.81 1.63 0.00", "Se 4.69 0.54 1.56", "Se 2.82 -0.54 -1.56", "Hf 0.94 4.88 0.00", "Se 2.82 3.79 1.55", "Se 0.94 2.71 -1.56", "Hf 4.69 -1.62 0.00", "Se 4.69 2.71 -1.56", "Se -4.69 -2.71 1.56", "Hf -4.69 1.62 0.00", "Se -2.82 0.54 1.56", "Se -4.69 -0.54 -1.56", "Hf -0.94 -4.88 0.00", "Hf -2.82 -1.62 0.00", "Se -0.94 -2.71 1.56", "Se -2.82 -3.79 -1.55"], "landing_from_above": ["Sb 1.58 -1.25 3.19", "Hf -1.00 1.63 -0.06", "Se 0.90 0.87 1.68", "Se -0.84 -0.61 -1.43", "Se -0.95 3.82 1.52", "Se -2.85 2.70 -1.59", "Hf 0.93 -1.63 0.39", "Se 3.08 -2.90 1.68", "Se 0.93 -3.67 -1.43", "Hf 2.89 1.66 -0.04", "Se 4.68 0.54 1.57", "Se 2.71 -0.60 -1.38", "Hf 0.92 4.87 -0.03", "Se 2.83 3.83 1.52", "Se 0.93 2.66 -1.56", "Hf 4.76 -1.59 -0.05", "Se 4.71 2.70 -1.58", "Se -4.72 -2.74 1.52", "Hf -4.69 1.62 0.01", "Se -2.83 0.54 1.56", "Se -4.68 -0.54 -1.57", "Hf -0.93 -4.87 -0.02", "Hf -2.81 -1.62 -0.02", "Se -1.12 -2.81 1.65", "Se -2.81 -3.79 -1.61"], "top_of_the_path": ["Sb 0.05 0.20 0.63", "Hf -1.22 1.94 -1.08", "Se 1.68 0.35 2.60", "Se -1.19 -0.37 -2.22", "Se -1.03 3.61 1.05", "Se -3.22 3.06 -2.19", "Hf 1.23 -2.16 1.25", "Se 3.40 -3.09 2.16", "Se 0.95 -3.57 -0.90", "Hf 2.82 1.56 0.44", "Se 4.91 0.54 1.78", "Se 2.61 -0.70 -0.92", "Hf 0.94 4.87 -0.23", "Se 2.64 3.91 1.61", "Se 1.18 2.72 -1.73", "Hf 4.73 -1.65 0.30", "Se 4.54 2.66 -1.38", "Se -4.55 -2.50 1.21", "Hf -4.87 1.76 -0.42", "Se -2.83 0.59 0.92", "Se -5.00 -0.46 -2.04", "Hf -0.93 -4.87 0.46", "Hf -3.06 -1.40 -0.76", "Se -0.92 -3.00 2.25", "Se -2.58 -3.89 -1.47"]}, "notes_on_the_results": {"doubts": ["The finer k-mesh moved r²SCAN+rVV10's binding energy from 0.71 to 0.36 eV, so it probably depends on the cell's size too.", "The finer k-mesh moved r²SCAN+rVV10's barrier from 2.36 to 2.77 eV, so it probably depends on the cell's size too."]}, "run_times": ["relaxation with r²SCAN+rVV10 in our DFT code (3 atoms): 8 s on 8 vCPUs (AMD EPYC).", "starting structures, relaxed by the learned potential PET-MAD-S 1.6 (48 atoms): 27 s on 4 vCPUs (AMD EPYC).", "r²SCAN+rVV10 relaxations in our DFT code, with searches for lower electronic states, 11 runs (48 to 49 atoms): 54 to 436 s each on 16 vCPUs (AMD EPYC, AMD EPYC 9755, Intel Xeon).", "a search for resting places and paths, by the learned potential PET-MAD-S 1.6 (49 atoms): 726 s on 8 vCPUs (AMD EPYC).", "r²SCAN+rVV10 climbing elastic band in our DFT code, with a search for lower electronic states at its top, 2 runs (49 atoms): 1,745 to 2,264 s each on 16 vCPUs (Intel Xeon).", "single points in our DFT code, with searches for lower electronic states, by r²SCAN+rVV10, rev-vdW-DF2, RPBE, 4 runs (1 to 49 atoms): 48 to 1,131 s each on 16 vCPUs (AMD EPYC, AMD EPYC 9755).", "HSE06+rVV10 single point in our DFT code, started from r²SCAN+rVV10's, with searches for lower electronic states, 2 runs (49 atoms): 31 to 44 s each on one H100.", "single points in our DFT code, with searches for lower electronic states, by r²SCAN+rVV10 (48 atoms): 145 s on 16 vCPUs (Intel Xeon).", "HSE06+rVV10 single point in our DFT code, started from r²SCAN+rVV10's, with searches for lower electronic states, 2 runs (1 to 48 atoms): 15 to 27 s each on one H200.", "r²SCAN+rVV10 relaxation of the solid metal in our DFT code (2 atoms): 16 s on 8 vCPUs (AMD EPYC)."]}